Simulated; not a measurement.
{"material": "amorphous SiO₂/largely crystalline HfO₂ with an oxide layer of Nb", "family": "dipole layers between amorphous silica and largely crystalline hafnia", "design": {"dopant": "Nb", "codopant": null, "share": 50}, "added_cations_1e14_per_cm2": {"Nb": 7.26}, "method": "Learned potentials made this structure. NEP89 quenched the two films, and PET-MAD relaxed them, and then, with every mass set to 25 u, melted the middle of the stack at 5000 K, held it at 3200 K for 4.5 ps, cooled it to 1400 K in 9 ps and then to 100 K, and relaxed it. r²SCAN at 500 eV (PAW, Γ point, dipole correction) then relaxed it for up to 12 steps, towards 0.12 eV/Å. Atoms tagged 0 stayed where the potentials put them, and those tagged 2 moved as one body. The undoped stacks' and crystalline oxides' values were calculated beforehand in the DFT code, with the same PAW files. A threshold shift is the vacuum step of a blank, which is the same stack with a layer of HfO₂, less this stack's.", "check_against_measurements": "This method missed its check: for six elements, differences between mean shifts were 0.32 V off, where 0.25 was allowed and predicting no change gives 0.44. That supports a large change's direction, and not its size. The other quantities are unchecked. No measured shift was compared for Nb.", "limits": "There is no silicon channel, gate metal or fixed charge, and the layer was put at the interface by hand. The potentials have no explicit long-range electrostatics. PET-MAD's energies favour large dipoles more than r²SCAN's do, so it probably exaggerates differences between layers. The slab's free faces can set its gap. The melt's height is fixed by an assumed volume for each oxide, which the added thickness mostly repeats.", "note": "This is one small glass. Its step scatters from glass to glass by 0.6 to 1.2 V, depending on the layer, so only the mean of many is a prediction. A state's shares are as the DFT code divides it among the atoms, and another division would give other shares.", "zero_of_the_shifts": "The blank only adds HfO₂ to HfO₂, which should shift nothing, yet its vacuum step lies 0.26 ± 0.05 V from that of the stack with no layer, for an unknown cause. So the zero of these shifts is unsure by about that much, and those from the blank were mostly more negative than the measured ones. This layer's mean shift is negative from the blank and positive from the stack with no layer, so the calculation doesn't show which way it moves a threshold.", "threshold_shift_of_all_cells_V": {"mean": -0.194, "standard_error": 0.054, "cells": 128, "mean_from_the_stack_with_no_layer": 0.071}, "r2SCAN": {"vacuum_step_hafnia_less_silica_eV": -1.397, "slab_gap_eV": 3.452, "highest_filled_state_shares": {"Si": 0.0, "O": 0.95, "Hf": 0.02, "Nb": 0.03}, "lowest_empty_state_shares": {"Si": 0.01, "O": 0.31, "Hf": 0.01, "Nb": 0.67}, "threshold_shift_V": -0.745, "largest_force_left_eV_per_angstrom": 0.113, "dopants": {"Nb": {"effective_coordination_number": 4.55, "oxygen_bond_angstrom": 1.902, "share_of_its_oxygens_on_Si": 0.23, "share_of_its_oxygens_on_Hf": 0.45}}, "Si_O_Si_bridges": 46, "oxygens_on_one_Si": 5, "O_O_bonds": 0}, "structure_from_the_learned_potentials": {"cell_angstrom": [10.5, 10.5, 30.0], "elements": "Si Si O O O Si O Si Si O O Si O O Si O O O O O O Si O O Si Si Si Si O O O Si O O O O Si O Si O O O O O Si O O O Si O O Si O Si O O Si O O O Si O Si O O O O O Si O Si O Hf O Hf O O O O O O O O O Hf Hf Hf Hf O O O O O O O Hf Hf Hf O O O O O Hf Hf O O O O Hf O Hf O O O Hf O Hf Hf O Hf O O Hf O O O O Hf Hf Hf O Hf O O O O O Hf O Hf O O O O O O O O O Nb O O O Nb O Nb O O Nb Nb Nb O O O O O O Nb O O Nb", "tags": "1101001110111000010010110100001001100010000000110111110001011111001110111111111111212121212221121122212222212222121221221212122121211121211112221111111111111111111111111111", "positions_angstrom": [[9.125, 6.17, 12.158], [5.75, 7.537, 9.622], [6.332, 1.3, 5.312], [3.594, 4.232, 12.426], [5.314, 8.679, 8.519], [4.929, 1.329, 6.165], [4.808, 1.979, 11.863], [7.528, 4.204, 10.577], [1.777, 9.99, 11.371], [9.841, 3.925, 7.039], [5.894, 4.158, 10.814], [9.582, 0.433, 12.033], [1.531, 2.962, 11.522], [1.359, 10.039, 5.558], [8.41, 9.022, 7.506], [3.289, 8.158, 5.738], [5.456, 6.79, 6.535], [8.255, 5.617, 10.915], [3.045, 9.826, 7.751], [9.927, 9.384, 7.077], [4.49, 6.634, 10.136], [8.284, 3.799, 7.5], [1.617, 0.638, 10.193], [0.458, 10.124, 12.295], [10.483, 0.13, 6.203], [0.897, 7.108, 10.702], [7.74, 1.018, 6.086], [6.879, 6.454, 7.229], [4.402, 2.863, 6.245], [0.426, 1.409, 7.073], [9.851, 1.591, 10.953], [3.821, 6.833, 6.518], [3.861, 0.31, 5.475], [8.63, 5.252, 13.412], [9.059, 0.98, 13.464], [8.003, 7.577, 6.901], [0.567, 2.962, 7.465], [3.082, 6.84, 7.996], [0.803, 2.057, 10.404], [7.867, 2.301, 7.072], [8.279, 9.181, 9.098], [9.19, 0.723, 5.332], [6.716, 6.516, 8.849], [3.444, 5.372, 5.891], [4.472, 10.071, 8.524], [1.948, 3.514, 6.89], [8.469, 3.224, 14.641], [4.446, 0.026, 10.072], [2.856, 9.693, 6.121], [0.23, 6.26, 11.945], [8.045, 3.256, 11.828], [3.356, 5.864, 9.22], [8.588, 7.708, 12.247], [7.727, 3.813, 13.336], [8.104, 3.951, 9.092], [0.556, 2.949, 9.083], [3.469, 4.04, 6.841], [1.856, 8.419, 10.922], [7.447, 10.14, 6.868], [0.613, 2.39, 18.982], [5.061, 3.564, 12.132], [3.085, 10.393, 12.226], [2.125, 3.581, 12.903], [0.554, 2.873, 15.767], [3.98, 4.497, 8.346], [5.157, 0.792, 7.699], [1.902, 5.97, 10.012], [8.461, 9.924, 11.455], [4.517, 0.404, 11.656], [7.414, 4.981, 6.804], [8.546, 8.519, 10.56], [9.993, 7.768, 10.104], [7.709, 6.344, 20.593], [9.659, 8.264, 17.393], [6.067, 3.853, 19.285], [9.462, 10.46, 20.852], [9.493, 2.478, 20.98], [4.222, 2.923, 19.333], [10.299, 9.422, 14.988], [0.699, 4.925, 18.99], [7.79, 5.111, 18.881], [9.366, 4.343, 17.116], [2.444, 9.446, 24.68], [2.441, 7.677, 21.045], [2.442, 2.761, 23.154], [8.704, 6.319, 17.19], [5.941, 8.01, 23.16], [7.707, 1.111, 20.567], [4.192, 6.607, 22.674], [6.021, 2.512, 21.01], [9.443, 9.442, 24.685], [7.691, 9.129, 22.867], [2.441, 1.385, 24.627], [9.454, 5.176, 20.756], [4.057, 8.212, 19.277], [4.194, 0.096, 24.252], [9.355, 8.948, 19.422], [9.454, 3.75, 19.193], [2.442, 6.636, 24.63], [0.692, 9.129, 22.864], [0.695, 6.608, 22.673], [5.885, 10.48, 20.784], [0.692, 3.879, 22.862], [5.942, 2.762, 23.154], [7.693, 0.095, 24.253], [2.44, 4.194, 24.681], [7.69, 6.609, 22.674], [2.689, 5.206, 20.468], [4.191, 1.358, 22.67], [7.692, 5.345, 24.253], [0.694, 1.357, 22.669], [9.442, 2.761, 23.154], [7.043, 6.188, 16.239], [5.943, 4.19, 24.683], [7.735, 7.611, 18.956], [4.192, 5.345, 24.255], [7.693, 1.357, 22.67], [6.044, 9.094, 19.177], [0.693, 5.345, 24.252], [9.442, 6.632, 24.627], [0.655, 1.095, 20.512], [4.192, 3.88, 22.866], [7.754, 10.192, 19.025], [9.442, 8.011, 23.158], [2.618, 10.486, 20.261], [4.195, 9.132, 22.863], [9.442, 1.381, 24.623], [4.047, 6.466, 15.776], [2.443, 8.012, 23.157], [4.312, 1.266, 20.514], [0.693, 0.096, 24.25], [5.673, 8.494, 17.274], [4.306, 6.502, 20.508], [5.957, 5.218, 20.842], [5.942, 9.439, 24.688], [1.787, 0.532, 16.404], [9.443, 4.192, 24.681], [2.342, 2.429, 20.975], [2.275, 3.615, 19.168], [7.716, 2.53, 19.109], [0.804, 6.157, 20.628], [5.943, 1.38, 24.622], [7.693, 3.88, 22.864], [5.939, 6.631, 24.629], [5.803, 7.302, 13.419], [2.73, 3.392, 17.211], [6.768, 8.123, 10.779], [6.1, 3.825, 13.399], [5.08, 0.512, 18.483], [4.251, 1.502, 15.768], [10.045, 4.322, 15.14], [2.531, 2.425, 13.965], [7.074, 0.881, 15.9], [2.076, 8.662, 17.416], [2.221, 8.827, 19.275], [9.293, 7.742, 21.063], [5.633, 1.511, 16.93], [4.913, 5.696, 18.6], [0.942, 4.4, 13.699], [6.775, 8.597, 12.925], [2.347, 2.184, 15.857], [0.456, 9.601, 16.693], [6.016, 7.78, 20.918], [0.55, 10.114, 18.901], [9.956, 6.136, 15.577], [5.654, 10.07, 12.444], [7.652, 9.167, 14.537], [9.57, 0.492, 16.758], [5.309, 6.682, 16.911], [5.908, 3.267, 17.274], [0.653, 7.658, 19.365], [8.664, 0.151, 15.124]]}, "structure_after_r2SCAN": {"cell_angstrom": [10.5, 10.5, 30.0], "elements": "Si Si O O O Si O Si Si O O Si O O Si O O O O O O Si O O Si Si Si Si O O O Si O O O O Si O Si O O O O O Si O O O Si O O Si O Si O O Si O O O Si O Si O O O O O Si O Si O Hf O Hf O O O O O O O O O Hf Hf Hf Hf O O O O O O O Hf Hf Hf O O O O O Hf Hf O O O O Hf O Hf O O O Hf O Hf Hf O Hf O O Hf O O O O Hf Hf Hf O Hf O O O O O Hf O Hf O O O O O O O O O Nb O O O Nb O Nb O O Nb Nb Nb O O O O O O Nb O O Nb", "tags": "1101001110111000010010110100001001100010000000110111110001011111001110111111111111212121212221121122212222212222121221221212122121211121211112221111111111111111111111111111", "positions_angstrom": [[9.181, 6.244, 12.138], [5.762, 7.547, 9.623], [6.332, 1.3, 5.312], [3.787, 4.244, 12.453], [5.314, 8.679, 8.519], [4.929, 1.329, 6.165], [4.982, 1.996, 11.809], [7.637, 4.289, 10.578], [1.859, 9.984, 11.335], [9.841, 3.925, 7.039], [6.019, 4.254, 10.861], [9.718, 0.415, 12.113], [1.882, 2.889, 11.409], [1.359, 10.039, 5.558], [8.41, 9.022, 7.506], [3.289, 8.158, 5.738], [5.456, 6.79, 6.535], [8.424, 5.688, 10.818], [3.045, 9.826, 7.751], [9.927, 9.384, 7.077], [4.504, 6.638, 10.132], [8.284, 3.799, 7.5], [1.595, 0.585, 10.132], [0.565, 10.045, 12.3], [10.483, 0.13, 6.203], [0.974, 7.142, 10.717], [7.74, 1.018, 6.086], [6.879, 6.454, 7.229], [4.402, 2.863, 6.245], [0.426, 1.409, 7.073], [10.054, 1.716, 11.228], [3.821, 6.833, 6.518], [3.861, 0.31, 5.475], [8.552, 5.422, 13.375], [9.232, 0.715, 13.638], [8.003, 7.577, 6.901], [0.567, 2.962, 7.465], [3.082, 6.84, 7.996], [0.915, 2.066, 10.408], [7.867, 2.301, 7.072], [8.279, 9.181, 9.098], [9.19, 0.723, 5.332], [6.716, 6.516, 8.849], [3.444, 5.372, 5.891], [4.472, 10.071, 8.524], [1.948, 3.514, 6.89], [8.74, 3.186, 14.477], [4.484, 0.036, 10.067], [2.856, 9.693, 6.121], [0.296, 6.34, 11.992], [8.194, 3.361, 11.81], [3.373, 5.866, 9.22], [8.621, 7.781, 12.169], [7.882, 3.909, 13.321], [8.104, 3.951, 9.092], [0.556, 2.949, 9.083], [3.469, 4.04, 6.841], [1.991, 8.415, 10.908], [7.447, 10.14, 6.868], [1.06, 1.845, 18.963], [5.241, 3.571, 12.151], [3.138, 10.479, 12.188], [2.402, 3.433, 12.856], [0.916, 2.38, 15.653], [3.98, 4.497, 8.346], [5.157, 0.792, 7.699], [1.926, 5.967, 10.02], [8.586, 10.031, 11.383], [4.597, 0.436, 11.643], [7.414, 4.981, 6.804], [8.632, 8.586, 10.564], [10.1, 7.858, 10.11], [8.157, 5.79, 20.58], [10.095, 7.726, 17.381], [6.518, 3.304, 19.274], [9.933, 9.902, 20.832], [9.954, 1.916, 20.958], [4.665, 2.385, 19.322], [10.504, 8.86, 14.95], [1.157, 4.383, 18.971], [8.218, 4.565, 18.872], [9.803, 3.842, 17.118], [2.914, 8.864, 24.658], [2.9, 7.126, 21.012], [2.912, 2.18, 23.132], [9.088, 5.817, 17.216], [6.411, 7.429, 23.138], [8.166, 0.562, 20.547], [4.662, 6.025, 22.652], [6.479, 1.951, 20.984], [9.913, 8.86, 24.662], [8.161, 8.547, 22.845], [2.911, 0.804, 24.605], [9.906, 4.619, 20.727], [4.498, 7.638, 19.211], [4.664, -0.486, 24.23], [9.818, 8.409, 19.4], [9.908, 3.205, 19.179], [2.912, 6.054, 24.607], [1.162, 8.547, 22.842], [1.165, 6.026, 22.651], [6.329, 9.931, 20.768], [1.162, 3.297, 22.839], [6.412, 2.181, 23.132], [8.163, -0.487, 24.231], [2.91, 3.612, 24.659], [8.16, 6.027, 22.652], [3.139, 4.653, 20.449], [4.661, 0.776, 22.648], [8.162, 4.764, 24.231], [1.164, 0.775, 22.646], [9.912, 2.18, 23.132], [7.428, 5.662, 16.26], [6.413, 3.608, 24.661], [8.188, 7.063, 18.938], [4.662, 4.764, 24.233], [8.163, 0.776, 22.648], [6.49, 8.562, 19.172], [1.163, 4.763, 24.23], [9.913, 6.051, 24.605], [1.111, 0.543, 20.486], [4.662, 3.298, 22.844], [8.2, 9.638, 19.034], [9.912, 7.43, 23.136], [3.066, 9.927, 20.223], [4.665, 8.55, 22.841], [9.912, 0.8, 24.601], [4.459, 5.991, 15.792], [2.913, 7.43, 23.135], [4.759, 0.718, 20.488], [1.163, -0.486, 24.228], [6.133, 7.999, 17.258], [4.747, 5.946, 20.489], [6.409, 4.665, 20.83], [6.412, 8.858, 24.666], [2.099, -0.024, 16.036], [9.913, 3.61, 24.659], [2.795, 1.866, 20.946], [2.722, 3.062, 19.14], [8.173, 1.992, 19.098], [1.259, 5.618, 20.6], [6.413, 0.798, 24.599], [8.163, 3.298, 22.842], [6.409, 6.049, 24.607], [5.714, 7.225, 13.271], [3.108, 2.749, 17.172], [6.772, 8.164, 10.768], [6.263, 3.77, 13.435], [5.464, -0.027, 18.483], [4.618, 0.975, 15.672], [10.396, 3.887, 15.161], [2.926, 2.279, 13.887], [7.489, 0.422, 16.064], [2.503, 8.211, 17.356], [2.67, 8.288, 19.213], [9.777, 7.174, 21.029], [5.951, 1.001, 16.914], [5.334, 5.146, 18.598], [1.153, 4.126, 13.648], [6.729, 8.514, 12.868], [2.713, 1.695, 15.697], [0.837, 9.102, 16.623], [6.468, 7.226, 20.892], [1.0, 9.587, 18.848], [10.308, 5.689, 15.588], [5.686, 10.066, 12.466], [7.741, 8.835, 14.485], [9.956, -0.067, 16.78], [5.71, 6.189, 16.939], [6.282, 2.742, 17.272], [1.123, 7.119, 19.32], [8.978, -0.398, 15.135]]}, "run_times": ["melt and quench of 2 cells with the learned potential PET-MAD, 64 runs (172 atoms): 2,460 to 5,323 s each on 4 vCPUs (AMD EPYC, Intel Xeon).", "r²SCAN relaxation, 128 runs (172 atoms): 103 to 619 s each on 16 vCPUs (AMD EPYC, Intel Xeon).", "HSE06 single point, 4 runs (172 atoms): 422 to 573 s each on 16 vCPUs (AMD EPYC)."]}